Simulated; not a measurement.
{"case": "O as an interstitial at the interface of NiSi₀.₅Ge₀.₅(10-1) on Si₀.₅Ge₀.₅(111)", "method": "The results below are calculated by density functional theory, and not measured. Each follows the name of its functional. The learned potential PET-MAD relaxed 349 starting structures. From its lowest, the roomiest holes and displacements of the best, r²SCAN in our DFT code (PAW, 500 eV, Gaussian smearing of 0.1 eV) relaxed 28 to 0.02 eV/Å on a shifted 3×3 k-mesh, and gave the listed sites' values on 6×5. The slab has a dipole correction. Its two ends are held, at the distance that PET-MAD's relaxation or else the clean cell gave, unless r²SCAN's stress across it was over 0.3 GPa and so reset that. HSE06, also in our DFT code, ran on the whole cell at r²SCAN's structures. Its value is its difference from r²SCAN on 3×3, added to r²SCAN's. Taking that on 2×2 instead moves the energies and shifts that are given by up to 0.02 eV. For 3 of HSE06's sites our DFT code warned that a state with a gap or unpaired electrons might lie lower, which wasn't pursued. Band edges are the bulk crystal's in the same functional, placed in the cell by the potential at its atoms. For the lower density, only each region's lowest site, and any undistorted rival of a distorted one, were relaxed again by r²SCAN in a wider cell, with spin where they had it and values on 3×3. The meshes leave a change of under about 0.03 eV between the densities unresolved. A site has spin only where a moment is given. Nothing has spin–orbit coupling.", "check_against_measurements": "This method failed its check against measurements: r²SCAN missed 14 segregation and partition energies at silicides and germanides by 0.46 eV (root mean square), against 0.28 eV for guessing zero, though nearly all of those rest on one study each and about half weren't at equilibrium. Its shifts at the lowest site missed 22 measured changes in the effective barrier, mostly at unknown densities of dopant, by 0.26 eV, against 0.29 eV for guessing no change, and had the right sign for only 11 of the 15 that were 0.1 eV or more. No measurement tested the segregation energy from the semiconductor's interior, which site is lowest, the barriers themselves, or any value in HSE06 or at the lower density.", "numerical_checks": "In 24 cases at contacts, r²SCAN single points in VASP came within 0.08 eV of our DFT code's for one segregation energy each and any shift, and a finer k-mesh moved those by up to 0.04 eV. A longer search found no lower site for that energy but for a form of Se in Si that only a dense sheet can take. A slab thinner by a fifth moved four dopants' energies at one contact by up to 0.07 eV from the semiconductor's interior and 0.13 eV from the metal's.", "limits": "This is one ordered interface at 0 K, with one dopant atom in each cell. It has no steps, dislocations, vacancies, clusters or second phases, which can dominate a real sample, and nothing tests whether so much of the dopant would dissolve.", "interface": "Calculated figures here are r²SCAN's, unless another method is named. NiSi₀.₅Ge₀.₅ (MnP type, with a = 5.21, b = 3.38 and c = 5.72 Å before straining) is laid with its (10-1) face on Si₀.₅Ge₀.₅(111), and its [1 0 1] direction along the semiconductor's [0 −1 1]. The semiconductor has r²SCAN's own lattice, and the contact is strained to fit it, by +1.4% along that direction and +0.5% across it. That leaves it under a mean tension of 2.2 GPa, which a relaxed film lacks. That stress lowers a dopant's energy inside the contact by about 0.07 eV for each 5 Å³ that it adds, and does the opposite for one that shrinks the crystal. This orientation was picked because it fits a small cell, and needn't be the one in which a real film grows. The SiGe is an ordered stand-in for the random alloy, in which every atom has two Si and two Ge neighbours. The contact's Si and Ge are ordered too. The Si₀.₅Ge₀.₅ ends in a plane of 2 Ge and 2 Si. The next plane has 2 Si and 2 Ge, and the one over it 4 Ni and 2 Ge. At the interface, 2 Si and 1 Ge lie off the contact's own sites, and are counted with it. The bonds from the semiconductor to the contact, up to 1.2 times the sum of the covalent radii, are 2 Ge–Ge of 2.40 to 2.42 Å and 2 Si–Si of 2.38 to 2.44 Å. The slab has 30 Å of the semiconductor under 16 Å of the contact. The contact's far face is held on the strained crystal's sites, and is bare. Hydrogen closes every bond of the semiconductor's far face. The learned potential PET-MAD searched over where each crystal ends and how the two lie, with single atoms of Ni and Si added or removed, and r²SCAN relaxed 10 of its lowest structures. The lowest of those was taken. Short anneals with that potential then found no lower arrangement of the same atoms. The search may have missed a lower structure, and kept only abrupt ones, so any mixing or further reaction of the two crystals is left out. The structure wasn't compared with a measured one.", "definitions": "The segregation energy is that of the cell with O on the lowest site found at the interface, less that with it on the lowest found in one side's interior, both as an interstitial. It is negative where the dopant prefers the interface, which reaches from about 3.2 Å under the boundary to 3.6 Å over it. The boundary is the height at which Si₀.₅Ge₀.₅, below, meets NiSi₀.₅Ge₀.₅. The energies in sites count from that lowest site at the interface. Every cell is neutral and has one dopant, so in an interior too the dopants form a sheet. Its carriers can pass to the other side, 1 to 2 nm away, so that reference isn't a bulk crystal's at a set Fermi level. The shift is the doped cell's barrier for electrons less the clean cell's, from the electrostatic potential at the deep atoms of each side, so that it includes any band bending in the first 1 to 2 nm. The barrier for holes changes by as much the other way. A barrier lies between the Fermi level and a band edge of bulk Si₀.₅Ge₀.₅, and is negative where the Fermi level is in that band. O was also tried in place of Ge, Ni or Si, with DFT only where the potential put that near the lowest. Sites that replace different atoms are compared at the chemical potentials that the crystals Si, Ge and Ni₂SiGe set.", "warnings": ["Some of these results are doubtful; see the notes after them."], "dopant_density_in_1e14_per_cm2": 1.88, "segregation_energy_eV": {"from the interior of Si₀.₅Ge₀.₅": {"r2SCAN": -0.58, "HSE06": -0.55}, "from the interior of NiSi₀.₅Ge₀.₅": {"r2SCAN": -3.32, "HSE06": -3.52}}, "electron_barrier_shift_eV": {"r2SCAN": -0.01, "HSE06": -0.01}, "lowest_site_at_the_interface": {"relaxed_in": "r2SCAN", "place": "the interface", "sort": "as an interstitial", "height_over_the_boundary_A": 0.1, "neighbours": "2 Si at 1.62 to 1.64 Å"}, "partition_energy_eV": {"inside NiSi₀.₅Ge₀.₅ less inside Si₀.₅Ge₀.₅": {"r2SCAN": 2.73, "HSE06": 2.97}}, "barriers_eV": {"r2SCAN": {"clean": {"for electrons": 0.35, "for holes": 0.25}, "doped": {"for electrons": 0.34, "for holes": 0.26}}, "HSE06": {"clean": {"for electrons": 0.48, "for holes": 0.44}, "doped": {"for electrons": 0.47, "for holes": 0.45}}}, "at_a_lower_density_in_r2SCAN": {"dopant_density_in_1e14_per_cm2": 0.94, "segregation_energy_eV": {"from the interior of Si₀.₅Ge₀.₅": -0.58, "from the interior of NiSi₀.₅Ge₀.₅": -3.39}, "electron_barrier_shift_eV": -0.01, "neighbours_at_the_interface": "2 Si at 1.62 to 1.64 Å"}, "over_all_sorts_of_site_in_r2SCAN": {"lowest_sort": {"at the interface": "as an interstitial", "inside Si₀.₅Ge₀.₅": "as an interstitial", "inside NiSi₀.₅Ge₀.₅": "in place of Ni"}, "segregation_energy_eV": {"from the interior of Si₀.₅Ge₀.₅": -0.58, "from the interior of NiSi₀.₅Ge₀.₅": -2.21}, "electron_barrier_shift_eV": -0.01}, "sites": [{"relaxed_in": "r2SCAN", "place": "the interior of Si₀.₅Ge₀.₅", "sort": "as an interstitial", "height_over_the_boundary_A": -12.8, "neighbours": "2 Si at 1.62 Å", "counts_as_the_interface": false, "energy_eV": {"r2SCAN": 0.58, "HSE06": 0.55}}, {"relaxed_in": "r2SCAN", "place": "the interface", "sort": "as an interstitial", "height_over_the_boundary_A": -3.1, "neighbours": "2 Si at 1.62 to 1.63 Å", "counts_as_the_interface": true, "energy_eV": {"r2SCAN": 0.55}, "electron_barrier_shift_eV": {"r2SCAN": 0.01}}, {"relaxed_in": "r2SCAN", "place": "the interface", "sort": "as an interstitial", "height_over_the_boundary_A": -1.3, "neighbours": "2 Si at 1.62 to 1.63 Å", "counts_as_the_interface": true, "energy_eV": {"r2SCAN": 0.68}, "electron_barrier_shift_eV": {"r2SCAN": -0.03}}, {"relaxed_in": "r2SCAN", "place": "the interface", "sort": "as an interstitial", "height_over_the_boundary_A": 0.1, "neighbours": "2 Si at 1.61 to 1.64 Å", "counts_as_the_interface": true, "energy_eV": {"r2SCAN": 0.29}, "electron_barrier_shift_eV": {"r2SCAN": 0.02}}, {"relaxed_in": "r2SCAN", "place": "the interface", "sort": "as an interstitial", "height_over_the_boundary_A": 0.1, "neighbours": "2 Si at 1.62 to 1.64 Å", "counts_as_the_interface": true, "energy_eV": {"r2SCAN": 0.0, "HSE06": 0.0}, "electron_barrier_shift_eV": {"r2SCAN": -0.01, "HSE06": -0.01}}, {"relaxed_in": "r2SCAN", "place": "the interior of NiSi₀.₅Ge₀.₅", "sort": "as an interstitial", "height_over_the_boundary_A": 7.4, "neighbours": "1 Si at 1.61 Å and 2 Ni at 1.89 to 1.92 Å", "counts_as_the_interface": false, "energy_eV": {"r2SCAN": 3.32, "HSE06": 3.52}}, {"relaxed_in": "r2SCAN", "place": "the interior of NiSi₀.₅Ge₀.₅", "sort": "in place of Ni", "height_over_the_boundary_A": 7.9, "neighbours": "3 Si at 1.76 to 1.84 Å", "replaces_atom": 115, "moved_off_that_site_A": 1.1, "counts_as_the_interface": false, "energy_eV": {"r2SCAN": 2.21}}, {"relaxed_in": "r2SCAN", "place": "the interior of NiSi₀.₅Ge₀.₅", "sort": "as an interstitial", "height_over_the_boundary_A": 8.8, "neighbours": "1 Si at 1.63 Å and 3 Ni at 1.93 to 2.02 Å", "counts_as_the_interface": false, "energy_eV": {"r2SCAN": 3.33}}], "change_in_an_electrons_potential_energy": {"about": "In r²SCAN, with the dopant on that lowest site: the median over the other atoms in slices of 4 Å, against the deep atoms of Si₀.₅Ge₀.₅.", "height_over_the_boundary_A": [-30, -26, -22, -18, -14, -10, -6, -2, 2, 6, 10, 14, 16], "eV": [0.0, 0.0, 0.0, 0.0, 0.0, 0.0, 0.01, 0.0, 0.02, 0.01, 0.01, 0.01, 0.01]}, "structures": {"about": "Cartesian positions in Å, both relaxed in r²SCAN. The doped one has the lowest site at the interface, and began from PET-MAD's relaxed structure. Atoms count from 1.", "cell": [[0.0, 6.7959, 0.0], [-7.8472, 0.0, 0.0], [0.0, 0.0, 61.7188]], "boundary_z": 38.8, "held_atoms": [1, 2, 3, 4, 13, 14, 15, 16, 25, 26, 27, 28, 126, 127, 128, 129, 130, 131, 132, 133, 145, 146, 147, 148, 149, 150, 151, 152], "clean": ["Si -3.906 2.321 8.062", "Ge -1.944 1.154 8.769", "Ge -1.944 5.625 8.037", "Si -3.906 4.532 8.863", "Si -3.904 4.570 11.219", "Ge -1.942 3.422 11.992", "Ge -1.942 1.106 11.210", "Si -3.903 6.789 12.037", "Si -3.902 0.033 14.403", "Ge -1.940 5.692 15.195", "Ge -1.940 3.374 14.430", "Si -3.901 2.250 15.237", "Si -7.829 2.321 8.062", "Ge -5.868 1.154 8.769", "Ge -5.868 5.625 8.037", "Si -7.829 4.532 8.863", "Si -7.827 4.570 11.219", "Ge -5.865 3.422 11.992", "Ge -5.865 1.106 11.210", "Si -7.827 6.789 12.037", "Si -7.825 0.033 14.403", "Ge -5.863 5.692 15.195", "Ge -5.864 3.374 14.430", "Si -7.825 2.250 15.237", "H -3.906 2.386 6.569", "H -1.944 5.560 6.500", "H -7.829 2.386 6.569", "H -5.867 5.560 6.500", "Si -3.900 2.293 17.605", "Ge -1.938 1.160 18.400", "Ge -1.938 5.640 17.634", "Si -3.900 4.512 18.438", "Si -3.898 4.554 20.808", "Ge -1.935 3.423 21.605", "Ge -1.936 1.108 20.837", "Si -3.897 6.775 21.639", "Si -3.896 0.022 24.008", "Ge -1.933 5.687 24.804", "Ge -1.933 3.370 24.044", "Si -3.894 2.240 24.847", "Si -3.891 2.283 27.218", "Ge -1.930 1.147 28.023", "Ge -1.931 5.635 27.240", "Si -3.897 4.510 28.033", "Si -3.898 4.558 30.398", "Ge -1.944 3.420 31.182", "Ge -1.926 1.091 30.467", "Si -3.894 6.763 31.275", "Si -3.888 0.005 33.658", "Ge -1.907 5.667 34.411", "Ge -1.955 3.369 33.606", "Si -3.898 2.238 34.457", "Si -7.823 2.293 17.605", "Ge -5.861 1.160 18.401", "Ge -5.861 5.640 17.634", "Si -7.823 4.512 18.437", "Si -7.821 4.554 20.807", "Ge -5.859 3.422 21.607", "Ge -5.859 1.108 20.838", "Si -7.821 6.775 21.637", "Si -7.820 0.023 24.006", "Ge -5.859 5.688 24.803", "Ge -5.857 3.370 24.046", "Si -7.819 2.240 24.847", "Si -7.817 2.281 27.219", "Ge -5.852 1.153 28.017", "Ge -5.859 5.638 27.238", "Si -7.817 4.505 28.041", "Si -7.816 4.548 30.409", "Ge -5.849 3.424 31.203", "Ge -5.847 1.101 30.457", "Si -7.800 6.758 31.264", "Si -7.788 0.004 33.639", "Ge -5.835 5.655 34.498", "Ge -5.850 3.370 33.639", "Si 0.010 2.257 34.374", "Si -3.887 2.290 36.835", "Ge -1.939 1.128 37.555", "Ge -1.864 5.598 36.844", "Si -3.779 4.477 37.743", "Si -3.250 4.398 40.062", "Ge -1.366 1.008 39.908", "Si -0.017 2.304 36.712", "Ge -5.905 1.178 37.484", "Ge -5.824 5.570 36.982", "Si -7.809 4.441 37.780", "Si -0.032 4.397 40.213", "Ge -6.777 1.083 39.715", "Ni -7.041 1.016 43.625", "Ni -2.861 2.677 43.672", "Ni -1.629 2.956 41.282", "Ni -5.666 0.993 41.605", "Si -1.393 1.013 42.777", "Ge -4.016 2.609 41.501", "Si -7.208 2.757 42.037", "Ge -4.613 1.006 43.746", "Ni -5.162 2.776 45.259", "Ni -1.363 1.008 45.104", "Si -4.884 1.009 46.758", "Ge -7.519 2.696 45.303", "Si -2.892 2.709 45.951", "Ni -6.908 4.399 43.721", "Ni -2.855 6.140 43.669", "Ni -1.629 5.855 41.274", "Ni -5.728 4.419 41.356", "Si -1.311 4.407 43.018", "Ge -4.003 6.200 41.497", "Si -7.222 6.054 42.050", "Ge -4.546 4.410 43.537", "Ni -5.162 6.037 45.263", "Ni -1.386 4.408 45.219", "Si -4.858 4.407 46.818", "Ge -7.516 6.117 45.295", "Si -2.891 6.105 45.949", "Ni -2.613 1.008 47.487", "Ni -6.414 2.699 47.554", "Ge -0.268 1.008 47.418", "Ni -6.165 1.009 51.337", "Ni -2.096 2.706 51.377", "Ni -0.865 2.705 49.052", "Ni -4.913 1.009 49.025", "Si -0.564 1.009 50.609", "Ge -3.216 2.701 49.153", "Si -6.453 2.704 49.809", "Ge -3.811 1.009 51.281", "Ni -1.909 1.009 55.179", "Ni -5.703 2.708 55.219", "Ni -4.457 2.708 52.899", "Ni -0.663 1.009 52.860", "Si -4.171 1.009 54.442", "Ge -6.812 2.708 52.979", "Si -2.195 2.708 53.636", "Ge -7.401 1.009 55.099", "Ni -2.597 4.407 47.527", "Ni -6.414 6.115 47.555", "Ge -0.247 4.408 47.432", "Ni -6.166 4.407 51.332", "Ni -2.096 6.108 51.377", "Ni -0.865 6.108 49.052", "Ni -4.912 4.407 49.046", "Si -0.570 4.407 50.609", "Ge -3.217 6.112 49.153", "Si -6.453 6.110 49.809", "Ge -3.807 4.407 51.290", "Ni -1.909 4.407 55.179", "Ni -5.703 6.106 55.219", "Ni -4.457 6.106 52.899", "Ni -0.663 4.407 52.860", "Si -4.171 4.407 54.442", "Ge -6.812 6.106 52.979", "Si -2.195 6.106 53.636", "Ge -7.401 4.407 55.099"], "doped": ["Si -3.906 2.321 7.780", "Ge -1.944 1.154 8.487", "Ge -1.944 5.625 7.755", "Si -3.906 4.532 8.581", "Si -3.896 4.567 10.938", "Ge -1.933 3.418 11.712", "Ge -1.934 1.103 10.929", "Si -3.894 6.786 11.757", "Si -3.887 0.027 14.125", "Ge -1.924 5.685 14.917", "Ge -1.924 3.367 14.152", "Si -3.885 2.243 14.960", "Si -7.829 2.321 7.780", "Ge -5.868 1.154 8.487", "Ge -5.868 5.625 7.755", "Si -7.829 4.532 8.580", "Si -7.820 4.567 10.937", "Ge -5.857 3.418 11.712", "Ge -5.857 1.103 10.929", "Si -7.818 6.785 11.756", "Si -7.810 0.026 14.124", "Ge -5.847 5.685 14.917", "Ge -5.848 3.368 14.152", "Si -7.809 2.243 14.960", "H -3.906 2.386 6.287", "H -1.944 5.560 6.218", "H -7.829 2.386 6.287", "H -5.867 5.560 6.218", "Si -3.877 2.283 17.329", "Ge -1.914 1.149 18.126", "Ge -1.915 5.630 17.357", "Si -3.875 4.502 18.161", "Si -3.868 4.542 20.533", "Ge -1.905 3.410 21.332", "Ge -1.906 1.095 20.564", "Si -3.866 6.761 21.367", "Si -3.858 0.005 23.738", "Ge -1.895 5.670 24.536", "Ge -1.895 3.355 23.771", "Si -3.855 2.224 24.575", "Si -3.846 2.265 26.948", "Ge -1.882 1.131 27.749", "Ge -1.886 5.615 26.975", "Si -3.850 4.490 27.771", "Si -3.846 4.536 30.139", "Ge -1.895 3.397 30.936", "Ge -1.868 1.074 30.191", "Si -3.834 6.753 30.992", "Si -3.819 0.006 33.367", "Ge -1.866 5.655 34.152", "Ge -1.904 3.343 33.371", "Si -3.843 2.217 34.248", "Si -7.801 2.282 17.329", "Ge -5.838 1.149 18.126", "Ge -5.838 5.631 17.357", "Si -7.799 4.502 18.161", "Si -7.791 4.541 20.532", "Ge -5.828 3.410 21.333", "Ge -5.829 1.095 20.565", "Si -7.790 6.761 21.365", "Si -7.783 0.005 23.734", "Ge -5.821 5.671 24.536", "Ge -5.818 3.354 23.773", "Si -7.780 2.223 24.571", "Si -7.771 2.262 26.941", "Ge -5.808 1.135 27.746", "Ge -5.814 5.617 26.974", "Si -7.772 4.479 27.774", "Si -7.766 4.513 30.144", "Ge -5.794 3.399 30.951", "Ge -5.796 1.081 30.186", "Si -7.747 6.724 30.982", "Si -7.730 -0.045 33.352", "Ge -5.744 5.650 34.204", "Ge -5.787 3.342 33.393", "Si 0.069 2.194 34.083", "Si -3.835 2.272 36.655", "Ge -1.876 1.124 37.403", "Ge -1.832 5.615 36.590", "Si -3.700 4.462 37.581", "Si -3.201 4.414 39.988", "Ge -1.328 1.017 39.805", "Si 0.043 2.212 36.404", "Ge -5.863 1.160 37.333", "Ge -5.692 5.588 36.676", "Si -7.705 4.422 37.214", "Si -0.079 4.393 40.439", "Ge -6.738 1.063 39.604", "Ni -7.036 1.008 43.627", "Ni -2.880 2.681 43.667", "Ni -1.657 2.896 41.302", "Ni -5.685 1.011 41.543", "Si -1.409 1.009 42.781", "Ge -4.034 2.637 41.461", "Si -7.227 2.725 42.071", "Ge -4.624 1.012 43.707", "Ni -5.174 2.773 45.249", "Ni -1.378 1.012 45.105", "Si -4.894 1.013 46.756", "Ge -7.533 2.700 45.296", "Si -2.905 2.708 45.943", "Ni -6.942 4.415 43.738", "Ni -2.879 6.143 43.664", "Ni -1.652 5.917 41.272", "Ni -5.747 4.406 41.447", "Si -1.354 4.418 43.002", "Ge -4.038 6.181 41.461", "Si -7.224 6.092 42.052", "Ge -4.562 4.413 43.547", "Ni -5.176 6.050 45.251", "Ni -1.402 4.411 45.211", "Si -4.877 4.411 46.809", "Ge -7.535 6.120 45.302", "Si -2.906 6.113 45.942", "Ni -2.624 1.012 47.485", "Ni -6.425 2.700 47.550", "Ge -0.281 1.012 47.414", "Ni -6.171 1.010 51.332", "Ni -2.103 2.708 51.376", "Ni -0.875 2.707 49.051", "Ni -4.922 1.011 49.021", "Si -0.571 1.010 50.609", "Ge -3.226 2.705 49.148", "Si -6.460 2.705 49.804", "Ge -3.817 1.010 51.279", "Ni -1.909 1.009 55.179", "Ni -5.703 2.708 55.219", "Ni -4.457 2.708 52.899", "Ni -0.663 1.009 52.860", "Si -4.171 1.009 54.442", "Ge -6.812 2.708 52.979", "Si -2.195 2.708 53.637", "Ge -7.401 1.009 55.100", "Ni -2.611 4.410 47.514", "Ni -6.425 6.119 47.550", "Ge -0.259 4.409 47.430", "Ni -6.173 4.408 51.329", "Ni -2.102 6.108 51.376", "Ni -0.875 6.110 49.051", "Ni -4.922 4.409 49.038", "Si -0.576 4.408 50.607", "Ge -3.226 6.113 49.148", "Si -6.460 6.112 49.805", "Ge -3.814 4.408 51.286", "Ni -1.909 4.407 55.179", "Ni -5.703 6.106 55.219", "Ni -4.457 6.106 52.899", "Ni -0.663 4.407 52.860", "Si -4.171 4.407 54.442", "Ge -6.812 6.106 52.979", "Si -2.195 6.106 53.637", "Ge -7.401 4.407 55.100", "O 0.179 4.264 38.845"]}, "notes_on_the_results": {"warnings": ["Inside NiSi₀.₅Ge₀.₅, r²SCAN puts O 1.10 eV lower in place of Ni, so the main value from there isn't counted from its lowest site."]}, "run_times": ["r²SCAN relaxation in our DFT code, 35 runs (152 to 153 atoms): 326 to 1,234 s each on 16 vCPUs (AMD EPYC).", "search of the dopant's sites with the learned potential PET-MAD (152 atoms): 895 s on 16 vCPUs (AMD EPYC).", "r²SCAN single point in our DFT code, 22 runs (2 to 153 atoms): 5 to 904 s each on 16 vCPUs (AMD EPYC).", "HSE06 single point in our DFT code, 4 runs (152 to 153 atoms): 323 to 688 s each on 60 vCPUs (Intel Xeon).", "HSE06 single point in our DFT code, 4 runs (152 to 153 atoms): 174 to 225 s each on 32 vCPUs (AMD EPYC).", "r²SCAN relaxation in our DFT code, 4 runs (304 to 305 atoms): 370 to 709 s each on 32 vCPUs (AMD EPYC).", "r²SCAN single point in our DFT code, 4 runs (304 to 305 atoms): 423 to 610 s each on 32 vCPUs (AMD EPYC).", "r²SCAN band edges of a bulk crystal in our DFT code, 2 runs (4 atoms): 8 to 9 s each on 16 vCPUs (AMD EPYC).", "HSE06 band edges of a bulk crystal in our DFT code (4 atoms): 20 s on 16 vCPUs (AMD EPYC)."]}